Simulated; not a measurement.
{"formula": "Y2RuInC", "space_group": "P4/mmm", "property": "plasma frequency and Fermi velocity", "method": {"name": "r²SCAN", "program": "The DFT code and BoltzTraP2 26.3.1", "known_error": "In our tests on 28 metals, its plasma frequencies missed the measured ones by 13% in the median and were mostly too high, most of all in the magnets Fe and FeSn, at 1.7 and 2.6 times the measured."}, "notes": ["BoltzTraP2 interpolated the bands from 476 irreducible k-points. The sums over the Fermi surface are at 300 K, without spin–orbit coupling. The plasma frequency is Drude's, unscreened. All electrons are taken to have one mean free path λ, which isn't calculated. Correlations that make electrons heavier are left out."], "structure": {"cell": {"a": 5.018, "c": 3.932}, "sites": [["Y", "2e", 0, 0.5, 0.5], ["Ru", "1a", 0, 0, 0], ["In", "1c", 0.5, 0.5, 0], ["C", "1b", 0, 0, 0.5]], "relaxed_in": "r²SCAN", "starting_structure": "a calculated one from the Alexandria database"}, "values": {"plasma_frequency_eV": 4.21, "rms_fermi_velocity_1e5_m_per_s": 5.05, "resistivity_times_mean_free_path_1e-16_ohm_m2": 15.1, "lowest_plasma_frequency_eV": 3.91, "highest_plasma_frequency_eV": 4.77, "resistivity_times_mean_free_path_along_best_axis_1e-16_ohm_m2": 12.2, "resistivity_times_mean_free_path_along_worst_axis_1e-16_ohm_m2": 17.1}, "ground_state": {"method": "r²SCAN", "program": "dft", "energy_above_hull_meV_per_atom": 0, "magnetic_order": "none"}, "notes_on_the_results": {"notes": ["The plasma frequency is 3.91 eV in the ab plane and 4.77 along c, with a root mean square of 4.21. On their own k-mesh, these sums have 0.53 states per eV and atom at the Fermi level.", "The resistivity times λ is 17.1 × 10⁻¹⁶ Ω m² in the ab plane and 12.2 along c, with a harmonic mean of 15.1."]}, "run_times": {"this_property": ["r²SCAN single point with band energies, 4 runs (5 atoms, 432 k-points): from 6 s (bands at 90 k-points) to 16 s (bands at 320 k-points) on 4 vCPUs (AMD EPYC), summing to 49 s.", "r²SCAN single point with band energies (5 atoms, 432 k-points, bands at 476 k-points): 10 s on 16 vCPUs (AMD EPYC).", "BoltzTraP2, band interpolation and Boltzmann transport, 3 runs (5 atoms, 4 bands): from 4 s (476 irreducible k-points) to 6 s (210 irreducible k-points) on 4 vCPUs (AMD EPYC), summing to 15 s.", "Together these used 6.9 vCPU-minutes."]}}